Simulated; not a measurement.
{"formula": "CsCd5Cl11", "space_group": "C2/m", "property": "band gap", "method": {"name": "HSE06, without phonons or spin–orbit coupling, but for the values that name the coupling", "program": "dft"}, "notes": ["Coordinates of k are in the reciprocal axes of the conventional cell."], "structure": {"cell": {"a": 9.768, "b": 13.902, "c": 7.482, "beta": 113.28}, "sites": [["Cs", "2a", 0, 0, 0], ["Cd", "2b", 0, 0.5, 0], ["Cd", "8j", 0.2156, 0.1482, 0.6414], ["Cl", "2c", 0, 0, 0.5], ["Cl", "4i", 0.3752, 0, 0.6109], ["Cl", "8j", 0.0766, 0.2164, 0.3144], ["Cl", "8j", 0.1972, 0.372, 0.0043]], "relaxed_in": "r²SCAN+rVV10", "starting_structure": "a calculated one from the Alexandria database"}, "values": {"band_gap_eV": 4.45, "gap_type": "indirect", "valence_top_at": "zone-boundary point k = (0, 1, 0.5)", "conduction_bottom_at": "Γ", "least_direct_gap_eV": 4.61, "least_direct_gap_at": "Γ", "band_gap_with_spin_orbit_eV": 4.44}, "ground_state": {"method": "r²SCAN+rVV10", "program": "dft", "energy_above_hull_meV_per_atom": 66, "band_gap_eV": 3.62, "magnetic_order": "none"}, "notes_on_the_results": {"notes": ["The gap with spin–orbit coupling is HSE06's, less the 0.01 eV that the coupling takes from the gap in r²SCAN on this structure."], "on_the_method": {"known_error": "In our tests on ten ionic halides to which it gave 4 to 6 eV, HSE06 was 1.1 to 2.6 eV narrower than the measured band gap."}}, "run_times": {"this_property": ["HSE06 single point with band energies (17 atoms, 18 k-points, bands at 4 k-points): 34 s on 16 vCPUs (Intel Xeon).", "r²SCAN single point (17 atoms, 3×3×3 k-mesh): 15 s on 4 vCPUs (Intel Xeon).", "r²SCAN single point (17 atoms, 80 k-points): 10 s on 16 vCPUs (Intel Xeon).", "r²SCAN single point with band energies, 2 runs (17 atoms, 3×3×3 k-mesh): 9 s (bands at 21 k-points) and 19 s (bands at 70 k-points) on 16 vCPUs (Intel Xeon).", "r²SCAN+SOC single point with band energies (17 atoms, 3×3×3 k-mesh, with a search for the band edges over many further k-points): 26 s on 16 vCPUs (Intel Xeon).", "Together these used 27 vCPU-minutes.", "Of these, the runs added for a study of the band edges with spin–orbit coupling (methods run: r²SCAN, r²SCAN+SOC) used 18 vCPU-minutes.", "A calculation may also rest on runs that weren't added for it."]}}